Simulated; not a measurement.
{"formula": "Ba2AlTe4", "space_group": "P2_1/m", "property": "lattice thermal conductivity", "of": {"temperature_K": 300}, "method": {"name": "harmonic phonons by finite displacements in r²SCAN+rVV10", "program": "Our DFT code for the forces and phonopy 4.13 for the interpolation, with our own scripts for the force constants and sums", "known_error": "In our tests of r²SCAN, 11 of 136 crystals with a measured structure had an imaginary mode, and in 7 crystals whose lowest mode was at 20i to 73i cm⁻¹, VASP's lay within 9 cm⁻¹ of it."}, "notes": ["The electrons are smeared by 0.15 eV, which weakens any anomaly that comes from the Fermi surface.", "In a metal an imaginary mode can depend on the functional: in our test on a compound without moments, one of about 70i cm⁻¹ in r²SCAN was a real 75 in PBEsol.", "The k-points can move a metal's low modes far: in our tests a denser mesh raised one by half in one metal, and made a large imaginary one real in another.", "Wavevectors q are in the reciprocal axes of the conventional cell.", "The values leave out spin–orbit coupling."], "caution": "Some of these results are doubtful; see the notes after them.", "structure": {"cell": {"a": 8.034, "b": 6.759, "c": 9.853, "beta": 107.74}, "sites": [["Ba", "2e", 0.219, 0.25, 0.4274], ["Ba", "2e", 0.2627, 0.25, 0.9439], ["Al", "2e", 0.7522, 0.25, 0.8092], ["Te", "2e", 0.8994, 0.25, 0.0804], ["Te", "2e", 0.9233, 0.25, 0.6253], ["Te", "4f", 0.4914, 0.5085, 0.7346]], "relaxed_in": "r²SCAN+rVV10", "starting_structure": "a calculated one from the Alexandria database"}, "values": {"conductivity_W_per_m_K": null}, "ground_state": {"method": "r²SCAN+rVV10", "program": "our DFT code", "energy_above_hull_meV_per_atom": 17, "magnetic_order": "none"}, "notes_on_the_results": {"notes": ["No conductivity was calculated, since the Boltzmann equation needs every phonon to be real.", "The imaginary modes weren't calculated again with more k-points, although too few can make one where the bands are steep.", "There are imaginary modes at 4 of the 8 wavevectors that were calculated. The lowest calculated mode is 106i cm⁻¹ at q = (0, 1/2, 1/2). It has 95% of its kinetic energy on Te, and moves the atoms mostly along b. Te moves furthest. So the crystal, as calculated, would distort at 0 K, unless zero-point motion prevents it. Heat can make such a structure stable, which harmonic phonons can't show."]}, "run_times": {"this_property": ["Our DFT code, r²SCAN+rVV10 single point, 110 runs: from 22 s (14 atoms, 96 k-points) to 71 s (28 atoms, 48 k-points) on 16 vCPUs, summing to 85 min.", "phonopy, phonon spectrum and thermal properties from given force constants (14 atoms): 2 s on 4 vCPUs (AMD EPYC).", "phonopy, phonon density of states from given force constants (14 atoms): 2 s on 4 vCPUs (AMD EPYC).", "Together these used 23 vCPU-hours."]}}